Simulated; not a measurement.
{"formula": "YFe2Ge2", "space_group": "I4/mmm", "property": "surface energy and work function", "of": {"face": "(0 0 1)", "termination": "half a plane of Y, with Ge at 1.24 Å beneath it as cut"}, "method": {"name": "r²SCAN on a slab", "program": "dft", "known_error": "In our r²SCAN tests on four faces of Fe and Ni, work functions were 0.25 to 1.0 eV too low, and Fe's mean surface energy matched measurement; other magnets' are untested."}, "notes": ["The slab was started in the crystal's magnetic order, and no other was tried at the face.", "The surface stress is rough: in our test on one face of a metal, it went from 0.8 to 1.9 N/m with the mesh and the thickness.", "The moments are sizes, for each element's outermost atoms, however deep those lie. Each is within a sphere whose radius is about 0.4 of its atom's shortest bond, so a change in that bond at the face changes the value by that alone.", "The cut leaves half of one plane on each side, and a face that ends in a whole plane can have very different values.", "The cut breaks 26.0 Y–Fe (3.35 Å), 26.0 Y–Ge (3.04 Å) and 6.5 Ge–Ge (2.49 Å) bonds per nm², for the two new faces together.", "The slab is bare and stoichiometric. A learned potential (PET-OMat) chose its cut and starting positions, from which r²SCAN relaxed it. A reconstruction may have been missed, and no other thickness was tried.", "The remaining notes are on the crystal's structure and ground state.", "r²SCAN can give a metal moments that are too large, or that the real one lacks, and can choose the wrong order."], "values": {"surface_energy_J_per_m2": 1.63, "work_function_eV": 3.04, "tensile_surface_stress_averaged_over_directions_N_per_m": 1.8, "outer_atoms_move_out_from_slab_middle_A": {"Y": -0.35}, "moment_within_spheres_of_topmost_atoms_μB": {"Fe": 2.76}, "their_moment_within_spheres_in_the_crystal_μB": {"Fe": 2.77}}, "structure": {"cell": {"a": 3.919, "c": 10.878}, "sites": [["Y", "2a", 0, 0, 0], ["Fe", "4d", 0, 0.5, 0.25], ["Ge", "4e", 0, 0, 0.3857]], "relaxed_in": "r²SCAN", "starting_structure": "a calculated one from the Materials Project", "slab": {"atoms": 30, "thickness_A": 16.3, "surface_cell": {"a": 3.92, "b": 7.84, "gamma": 90.0}}}, "ground_state": {"method": "r²SCAN", "program": "dft", "energy_above_hull_meV_per_atom": 0, "magnetic_order": "ferromagnetic"}, "notes_on_the_results": {"notes": ["Another cut of this face gives 1.67 J/m², as the mean of its two sides."]}, "run_times": {"this_property": ["The learned potential PET-OMat, first guess at the structure, which DFT may not use (5 atoms): 9 s on 4 vCPUs (AMD EPYC).", "The learned potential PET-OMat, screening and relaxations of candidate slabs, 3 runs (at most 96 atoms): from 27 s (1 face) to 2.2 min (12 faces) on 16 vCPUs (AMD EPYC), summing to 3.2 min.", "r²SCAN relaxation in a fixed cell, 5 runs (spin-polarised, cell with vacuum): from 38 s (15 atoms, 100 k-points, 5 steps) to 2.7 min (25 atoms, 50 k-points, 6 steps) on 16 vCPUs (AMD EPYC), summing to 8.3 min.", "r²SCAN single point, 8 runs (spin-polarised): from 31 s (5 atoms, 3,528 k-points) to 2.2 min (25 atoms, 98 k-points, cell with vacuum) on 16 vCPUs (AMD EPYC), summing to 10 min.", "r²SCAN single point, 2 runs (5 atoms, spin-polarised): 63 s (2,352 k-points) and 2.5 min (2,450 k-points) on 4 vCPUs (AMD EPYC).", "Together these used 6.1 vCPU-hours.", "These runs were for 5 cuts of its faces together."]}}